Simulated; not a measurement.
{"formula": "Ca2Sn", "space_group": "Pnma", "property": "point defect", "of": {"defect": "C on Sn's site"}, "method": {"name": "DD-RSH-CAM supercell at one k-point, with the atoms held where r²SCAN left them after a search in PBEsol, and corrected for its size", "program": "VASP 6.6.1, with our DFT code for the band gap and the permittivities, and pydefect 0.10.1 for the correction"}, "notes": ["Those differ slightly, which adds to the error of any difference between the runs, and can by itself fail a check.", "Charges from +2 to −2 were calculated, in a supercell of 48 atoms whose images lie 12.4 Å apart. There, at one mean-value k-point, away from Γ, VASP relaxed 17 defect structures with PBEsol, and then, with r²SCAN, the best at each charge that the defect held. A relaxation stops, often at its first step in the second functional, once it is predicted to gain under 4 meV more in the first or 8 meV in the second, and that gain is counted. One that runs out of steps may have up to 50 meV left. The size correction (after Kumagai and Oba) uses a static permittivity of 22 to 26 by axis, from our DFT code's perturbation theory with r²SCAN. That functional gives this crystal a direct gap of only 0.31 eV, so the permittivity is a rough one, from a coarse k-mesh that avoids the points of high symmetry.", "An electron that might trap itself beside it wasn't sought. Only the nearest neighbours are listed, so longer bonds may be left out."], "caution": "The crystal's structure or ground state is in some doubt; see the notes after the results.", "structure": {"cell": {"a": 7.926, "b": 5.067, "c": 9.532}, "sites": [["Ca", "4c", 0.0216, 0.25, 0.1839], ["Ca", "4c", 0.1574, 0.25, 0.5715], ["Sn", "4c", 0.2508, 0.25, 0.8921]], "relaxed_in": "r²SCAN", "starting_structure": "a calculated one from the Materials Project"}, "values": {"host_band_gap_eV": 0.33, "stable_charges": [0], "transition_levels": []}, "ground_state": {"method": "r²SCAN", "program": "our DFT code", "energy_above_hull_meV_per_atom": 0, "magnetic_order": "none"}, "notes_on_the_results": {"notes": ["VASP then ran DD-RSH-CAM on one of the defect's structures and on the perfect cell, with the atoms held. Those are the states that were stable in r²SCAN or might become so, and the hybrid hasn't tested any other charge. The valence-band top is the perfect cell's highest level, moved by r²SCAN's step from its k-point to the true top, and the gap of 0.3 eV is DD-RSH-CAM's by our DFT code. These values leave out spin–orbit coupling, which hardly changes the ground state's gap. DD-RSH-CAM's share of exact exchange falls from 100% at short range to 7% at long range, which is the inverse of the crystal's electronic permittivity, and is half way between at 0.4 Å.", "The defect is neutral at every Fermi level, with no level found in the gap. No positive state was found to be stable in the gap. No negative state was found to be stable in the gap.", "Counting from the valence-band top, the study from r²SCAN's energies, in HSE06's gap of 0.4 eV, has no level in the gap.", "At a charge of 0, it has 5 Ca at 2.54 to 2.67 Å, where Sn had 9 Ca at 3.14 to 3.69 Å (of which 4 Ca are now 3.91 to 4.19 Å away), and lies 0.6 Å off the site, and one Ca atom has moved 1.1 Å towards the defect's site.", "The remaining notes are on the crystal's structure and ground state.", "In r²SCAN, a gap as narrow as this crystal's is often half the real one, or less."], "on_the_method": {"known_error": "This sort of defect wasn't checked systematically, but donors' levels deeper than 0.1 eV were 0.4 eV from measured ones on average, and anion vacancies' 0.2 eV."}}, "run_times": {"this_property": ["Our DFT code, r²SCAN DFPT permittivity and Born charges with their ground state (12 atoms, 108 k-points, further k-points of its own for the field's response): 75 s on 16 vCPUs (AMD EPYC).", "Our DFT code, RPA@r²SCAN dielectric matrix at one q-point with its ground state (12 atoms, 2 k-points, 1,597 empty bands, 150 eV screening cutoff): 59 s on 16 vCPUs (AMD EPYC).", "Our DFT code, DD-RSH-CAM single point (12 atoms, 54 k-points): 4.9 min on 16 vCPUs (AMD EPYC).", "Our DFT code, DD-RSH-CAM's screened stand-in single point with band energies (12 atoms, 54 k-points, bands at 3 k-points): 4.3 min on 16 vCPUs (AMD EPYC).", "Our DFT code, r²SCAN single point (12 atoms, 45 k-points): 11 s on 4 vCPUs (AMD EPYC).", "Our DFT code, HSE06 single point with band energies (12 atoms, 54 k-points, bands at 3 k-points): 4.5 min on 16 vCPUs (AMD EPYC).", "Our DFT code, r²SCAN single point with band energies (12 atoms, 54 k-points, bands at 4 k-points): 12 s on 4 vCPUs (AMD EPYC).", "Our DFT code, r²SCAN DFPT permittivity and Born charges with their ground state (12 atoms, 45 k-points): 3.5 min on 16 vCPUs (AMD EPYC).", "Our DFT code, r²SCAN DFPT Γ-point phonons with their ground state (12 atoms, 45 k-points): 17 min on 16 vCPUs (AMD EPYC).", "pydefect, finite-size charge corrections, 15 runs: 2 s each on 4 vCPUs (AMD EPYC), summing to 30 s.", "Its runs, timed or not, include those on the perfect crystal, and the semilocal search for the defect's structures."]}}